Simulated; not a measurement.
{"formula": "LuBi3O6", "space_group": "R-3", "property": "lattice thermal conductivity", "of": {"temperature_K": 300}, "method": {"name": "harmonic phonons by finite displacements in r²SCAN", "program": "Our DFT code for the forces and phonopy 4.13 for the interpolation, with our own scripts for the force constants and sums", "known_error": "In our tests of r²SCAN, 11 of 136 crystals with a measured structure had an imaginary mode, and in 7 crystals whose lowest mode was at 20i to 73i cm⁻¹, VASP's lay within 9 cm⁻¹ of it."}, "notes": ["Wavevectors q are in the reciprocal axes of the conventional cell.", "The vibrations are calculated without spin–orbit coupling, which can shift them with such heavy atoms.", "The remaining notes are on the crystal's structure and ground state.", "With spin–orbit coupling a gap in r²SCAN is usually too narrow, so it needn't be nearer the real one than the gap without."], "values": {"conductivity_W_per_m_K": null}, "structure": {"cell": {"a": 10.336, "c": 10.951}, "sites": [["Lu", "3a", 0, 0, 0], ["Lu", "3b", 0, 0, 0.5], ["Bi", "18f", 0.0494, 0.257, 0.2058], ["O", "18f", 0.021, 0.1737, 0.869], ["O", "18f", 0.0526, 0.202, 0.3921]], "relaxed_in": "r²SCAN", "starting_structure": "a calculated one from the Materials Project"}, "ground_state": {"method": "r²SCAN", "program": "our DFT code", "energy_above_hull_meV_per_atom": 67, "magnetic_order": "none"}, "notes_on_the_results": {"notes": ["No conductivity was calculated, since the Boltzmann equation needs every phonon to be real.", "There are imaginary modes at 2 of the 4 wavevectors that were calculated. The lowest calculated mode is 46i cm⁻¹ at q = (0, 0, 3/2). It has 60% of its kinetic energy on Bi and 37% on O, and moves the atoms mostly perpendicular to c. O moves furthest. So the crystal would distort at 0 K, unless zero-point motion prevents it. Heat can make such a structure stable, which harmonic phonons can't show. The interpolation between the waves goes down to 63i cm⁻¹, which may be its own error.", "The remaining notes are on the crystal's structure and ground state.", "Without spin–orbit coupling, a wide gap in r²SCAN of an oxide of Bi is typically within about 10% of the measured edge of absorption."]}, "run_times": {"this_property": ["Our DFT code, r²SCAN single point (20 atoms, 4×4×4 k-mesh): 27 s on 4 vCPUs (AMD EPYC).", "Our DFT code, r²SCAN single point, 95 runs: from 13 s (20 atoms, 4×4×4 k-mesh) to 89 s (40 atoms, 32 k-points) on 16 vCPUs (AMD EPYC), summing to 78 min.", "Our DFT code, r²SCAN DFPT permittivity and Born charges with their ground state (20 atoms, 54 k-points, further k-points of its own for the field's response): 89 s on 4 vCPUs (Intel Xeon Platinum 8175M).", "phonopy, phonon spectrum and thermal properties from given force constants (20 atoms): 7 s on 4 vCPUs (Intel Xeon).", "phonopy, phonon density of states from given force constants (20 atoms): 3 s on 4 vCPUs (AMD EPYC).", "Together these used 21 vCPU-hours."]}}